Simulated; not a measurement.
{"formula": "C14H8N2", "space_group": "P2_1/c", "property": "refractive index and optical absorption", "method": {"name": "r²SCAN+rVV10 by independent particles, moved to HSE06's gap, without excitons, local fields, phonons or spin–orbit coupling", "program": "dft", "known_error": "In our tests on three crystals of molecules or rare-gas atoms the refractive index was 6 to 9% too high, partly because their relaxed cells are denser than the measured ones."}, "notes": ["Local fields, which are strong in a molecule or a molecular ion, would lower the index most along its bonds, and can halve the birefringence.", "The onsets rest on HSE06's gap, which is too narrow in such crystals, and leave out excitons, which lower a real edge and so take back much of that error, or reverse it. In our two tests, that gap lay 0.3 and 0.4 eV above the measured edge of absorption.", "The remaining notes are on the crystal's structure and ground state.", "In a crystal of molecules, the gap in r²SCAN+rVV10 was typically 35 to 45% narrower than by G₀W₀ in our tests."], "caution": "The crystal's structure or ground state is in some doubt; see the notes after the results.", "structure": {"cell": {"a": 3.733, "b": 11.27, "c": 11.478, "beta": 94.28}, "sites": [["C", "4e", 0.0044, 0.1586, 0.4444], ["C", "4e", 0.0478, 0.5608, 0.9829], ["C", "4e", 0.0789, 0.7272, 0.5228], ["C", "4e", 0.1938, 0.5826, 0.8759], ["C", "4e", 0.2225, 0.7079, 0.4151], ["C", "4e", 0.2813, 0.6958, 0.842], ["C", "4e", 0.3153, 0.5917, 0.3803], ["H", "4e", 0.0325, 0.6527, 0.5793], ["H", "4e", 0.1162, 0.1466, 0.3609], ["H", "4e", 0.2445, 0.5114, 0.8165], ["H", "4e", 0.3996, 0.7088, 0.7596], ["N", "4e", 0.3939, 0.0023, 0.8504]], "relaxed_in": "r²SCAN+rVV10", "starting_structure": "a measured one from the Crystallography Open Database"}, "values": {"refractive_index_at_long_wavelengths": 1.97, "electronic_permittivity": 3.86, "refractive_index_at_589_nm": 2.1, "refractive_index_at_589_nm_by_polarisation": {"at 34° from a": 1.56, "at 29° from c": 2.06, "along b": 2.55}, "birefringence_at_long_wavelengths": 0.794, "birefringence_at_589_nm": 0.995, "abbe_number": 8.4, "onset_of_direct_absorption_at_1_per_μm_eV": 3.44, "onset_above_band_gap_eV": 0.08, "onset_of_direct_absorption_at_10_per_μm_eV": 3.5, "direct_absorption_at_589_nm_per_μm": 0, "efficiency_of_an_ideal_solar_cell_0.5_μm_thick_by_direct_absorption_percent": 1.5}, "ground_state": {"method": "r²SCAN+rVV10", "program": "dft", "energy_above_hull_meV_per_atom": 253, "magnetic_order": "none"}, "notes_on_the_results": {"notes": ["Every transition is moved up by 0.61 eV, which makes the least direct gap 3.44 eV, as in HSE06. The band gap in HSE06 is 3.36 eV, and without phonons nothing is absorbed between the two.", "The transition across r²SCAN+rVV10's least direct gap, at Γ, is allowed: its Kane energy 2|p|²/m is 1.13 eV, as a mean over polarisations. Another strong transition lies only 0.11 eV higher, and isn't counted.", "Some polarisation reaches 1 per μm at 3.44 eV, and at 3.62 eV all of them do, a spread of 0.18 eV. The first polarisation lies at 35° from a and the last at 39° from c, 89° apart.", "Up to 10 eV, the mean ε₂, smoothed by 0.1 eV, has 5 peaks, of which the lowest in energy and the most prominent are 9.9 at 3.9 eV, 2.3 at 4.6 eV, 6.8 at 5.7 eV and 4.3 at 6.4 eV.", "The remaining notes are on the crystal's structure and ground state.", "The crystal's relaxation moved far from the starting structure.", "Its volume ends 7% smaller than in the measured structure from which it began. The calculation leaves out thermal and zero-point expansion.", "The crystal's relaxation began in space group P2_1 with 48 atoms in the primitive cell, and ended within 0.03 Å of the higher symmetry of space group P2_1/c."]}, "run_times": {"this_property": ["HSE06 single point with band energies (48 atoms, 24 k-points, bands at 4 k-points): 32 s on 32 vCPUs (Intel Xeon).", "r²SCAN+rVV10 single point with independent-particle optics (48 atoms, 40 k-points, 20-point k-mesh for the optics, 191 bands, k·p interpolation between the k-points): 53 s on 16 vCPUs (Intel Xeon).", "r²SCAN+rVV10 single point with independent-particle optics (48 atoms, 40 k-points, 1 k-point for the optics, 68 empty bands): 39 s on 16 vCPUs (Intel Xeon).", "Together these used 42 vCPU-minutes."]}}